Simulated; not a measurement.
{"formula": "ScF3", "space_group": "Pm-3m", "property": "Seebeck coefficient against doping and temperature", "of": {"carriers": "electrons"}, "method": {"name": "Boltzmann equation at a constant relaxation time, on HSE06's bands with spin–orbit coupling, as our own script fitted them to its levels and r²SCAN's", "program": "The DFT code and BoltzTraP2 26.3.1", "known_error": "In our only tests with gaps over 1 eV in r²SCAN, on three oxides and TiCoSb, whose gaps reach 2.2 eV, it fell short of all 14 measured coefficients, typically by a third."}, "notes": ["BoltzTraP2 interpolated the bands from 84 k-points that symmetry leaves distinct, and misses further points near the edges by about 2 meV.", "Each mass is that of one parabolic band with as many electrons and the same conductivity or Seebeck coefficient.", "While one sign of carrier conducts, the coefficient depends on how the relaxation time changes with energy, and not on its length. The second set of values has scattering in proportion to the density of states, which in doped crystals missed measurements by more, nearly always falling short, and sometimes had the wrong sign.", "Doping only moves the Fermi level in the static crystal's bands, which is crude at 10²¹ per cm³. Phonon drag and polarons are left out, and whether the crystal can be so doped or so heated isn't calculated.", "The remaining notes are on the crystal's structure and ground state.", "The gap of a halide in r²SCAN is typically 25 to 35% too narrow, by our tests."], "caution": "Some of these results are doubtful; see the notes after them.", "values": {"net_doping_per_cm3": [1e+18, 1e+19, 1e+20, 1e+21], "seebeck_coefficient_microvolt_per_K": {"300 K": [-740, -542, -344, -156], "600 K": [-810, -611, -413, -217], "900 K": [-846, -648, -449, -252]}, "seebeck_coefficient_with_scattering_by_density_of_states_microvolt_per_K": {"300 K": [-687, -490, -298, -136], "600 K": [-786, -588, -391, -201], "900 K": [-829, -630, -432, -236]}, "conductivity_over_relaxation_time_1e18_per_ohm_m_s": {"300 K": [0.016, 0.16, 1.6, 16], "600 K": [0.016, 0.16, 1.6, 16], "900 K": [0.015, 0.15, 1.5, 15]}, "fermi_level_above_the_conduction_band_bottom_eV": {"300 K": [-0.15, -0.09, -0.03, 0.05], "600 K": [-0.36, -0.24, -0.12, 0.01], "900 K": [-0.59, -0.41, -0.23, -0.04]}, "conductivity_mass_in_electron_masses": {"300 K": [1.7, 1.7, 1.7, 1.7], "600 K": [1.8, 1.8, 1.8, 1.8], "900 K": [1.8, 1.8, 1.8, 1.8]}, "seebeck_mass_in_electron_masses": {"300 K": [6.7, 6.7, 6.7, 6.4], "600 K": [5.8, 5.8, 5.8, 5.5], "900 K": [5.1, 5.1, 5.1, 4.9]}, "highest_power_factor_over_relaxation_time_1e10_W_per_m_K2_s": {"300 K": 40, "600 K": 75, "900 K": 97}, "doping_at_that_power_factor_per_cm3": {"300 K": 1e+21, "600 K": 1e+21, "900 K": 1e+21}, "seebeck_coefficient_at_that_power_factor_microvolt_per_K": {"300 K": -156, "600 K": -217, "900 K": -252}, "gap_of_these_bands_eV": 8.77}, "structure": {"cell": {"a": 4.03}, "sites": [["Sc", "1a", 0, 0, 0], ["F", "3d", 0.5, 0, 0]], "relaxed_in": "r²SCAN", "starting_structure": "a calculated one from the Materials Project"}, "ground_state": {"method": "r²SCAN", "program": "dft", "energy_above_hull_meV_per_atom": 0, "magnetic_order": "none"}, "notes_on_the_results": {"notes": ["The bands are r²SCAN's, corrected by a fit to HSE06's own levels at 58 k-points. Near the edges the fit misses a point that is left out of it by about 2 meV, on average.", "The bands have a gap of 8.77 eV, against a gap of 6.99 eV in r²SCAN with spin–orbit coupling.", "Within 0.3 eV of their bottom, the conduction bands have minima at Γ (one valley, shared by 2 bands) and at Γ (one valley, 0.02 eV higher).", "The highest power factor is sought among the dopings of 10¹⁷ to 10²¹ per cm³ that give the coefficient the carriers' own sign, and leave the Fermi level within 0.5 eV of the gap. At 300, 600 and 900 K it is still rising at one of those limits.", "The remaining notes are on the crystal's structure and ground state.", "The crystal's relaxation began in space group R32 with 4 atoms in the primitive cell, and ended within 0.03 Å of the higher symmetry of space group Pm-3m."]}, "run_times": {"this_property": ["r²SCAN+SOC single point with band energies, 3 runs (4 atoms, 128 k-points): from 5 s (bands at 10 k-points) to 13 s (bands at 89 k-points) on 4 vCPUs (AMD EPYC), summing to 25 s.", "Gaussian-process model of a hybrid's correction to the bands, 3 runs: 1 to 2 s each on 4 vCPUs (AMD EPYC), summing to 5 s.", "HSE06+SOC single point with band energies, 2 runs (4 atoms, 5×5×5 k-mesh, light settings): 18 s (bands at 20 k-points) and 20 s (bands at 28 k-points) on 16 vCPUs (AMD EPYC).", "BoltzTraP2, band interpolation and Boltzmann transport (4 atoms, 9 bands, 84 irreducible k-points): 6 s on 4 vCPUs (AMD EPYC).", "BoltzTraP2, band interpolation and search for valleys (4 atoms, 9 bands, 84 irreducible k-points): 3 s on 4 vCPUs (AMD EPYC).", "Together these used 13 vCPU-minutes."]}}